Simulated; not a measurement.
{"formula": "Cu8Ge2As", "space_group": "Immm", "property": "relaxed structure and formation energy", "method": {"name": "r²SCAN", "program": "dft", "known_error": "On alloys and other crystals with few anions or none in our tests, it missed measured formation enthalpies by 0.05 eV per atom and volumes by 1.5% on average. Its competing phases and elements may have used any of our builds. Put on one zero, their energies agreed within 0.13 meV per atom in nine of ten, but about one magnetic run in fifty ended in another state."}, "notes": ["A learned potential took the relaxation's first steps, and DFT finished it. No distortion of lower symmetry was looked for, except any that an order of spins or orbitals brings, so the crystal may be unstable against one.", "The hull is built from a list of measured and predicted phases of these elements, in the same method. Most of those were relaxed by a learned potential and then loosely by DFT, which in a few left the potential's cell as it was.", "In our tests the cohesive energies of 22 transition metals missed by 0.4 eV per atom on average, and a compound carries its elements' errors in proportion.", "The states at the Fermi level are averaged over about 0.1 eV.", "A label such as Cu1 counts that element's sites, in the structure's order.", "The formation energy is relative to fcc Cu, diamond Ge and black As (not its usual form).", "Our list of phases has no other structure of this formula, so none was compared."], "structure": {"cell": {"a": 4.036, "b": 5.965, "c": 12.034}, "sites": [["Cu", "4g", 0, 0.2781, 0], ["Cu", "4i", 0, 0, 0.1674], ["Cu", "8l", 0, 0.2335, 0.3421], ["Ge", "4j", 0.5, 0, 0.3261], ["As", "2b", 0, 0.5, 0.5]], "relaxed_in": "r²SCAN", "before_relaxation": {"source": "a calculated one from the Alexandria database", "space_group": "Immm", "cell": {"a": 4.089, "b": 6.04, "c": 12.172}, "sites": [["Cu", "4g", 0, 0.281, 0], ["Cu", "4i", 0, 0, 0.1667], ["Cu", "8l", 0, 0.2286, 0.3453], ["Ge", "4j", 0.5, 0, 0.323], ["As", "2b", 0, 0.5, 0.5]]}}, "values": {"formation_energy_eV_per_atom": 0.07, "energy_above_hull_meV_per_atom": 81, "cohesive_energy_eV_per_atom": 3.73, "band_gap_eV": 0.0, "states_at_fermi_level_per_eV_per_atom": 0.25, "unenhanced_sommerfeld_coefficient_mJ_per_K2_per_mol_of_atoms": 0.6, "density_g_per_cm3": 8.35, "volume_Å3_per_atom": 13.17, "magnetic_order": "none", "dimensions_of_bonding": 3, "is_polar": false, "nearest_neighbours_Å": {"Cu–Ge": 2.46, "Cu–As": 2.48, "Cu–Cu": 2.52}, "neighbours": {"Cu1": "2 Ge at 2.48 Å, 7 Cu (2 at 2.61, 1 at 2.65 and 4 at 2.77 Å) and 2 As at 2.61 Å", "Cu2": "8 Cu (2 at 2.52, 4 at 2.57 and 2 at 2.61 Å), 4 Ge (2 at 2.78 and 2 at 2.98 Å) and 2 As at 2.85 Å", "Cu3": "3 Ge (2 at 2.46 and 1 at 2.57 Å), 1 As at 2.48 Å and 6 Cu at 2.52 to 2.79 Å", "Ge": "12 Cu at 2.46 to 2.98 Å [distorted anticuboctahedron]", "As": "12 Cu (4 at 2.48, 4 at 2.61 and 4 at 2.85 Å) [AsCu₁₂ cuboctahedron]"}, "lowest_mixture_of_other_formulas": [{"formula": "Cu", "share_of_atoms": 0.697}, {"formula": "CuGe2As3", "space_group": "Cc", "share_of_atoms": 0.182, "formation_energy_eV_per_atom": -0.064, "structure_is_from": "Alexandria"}, {"formula": "Ge", "share_of_atoms": 0.121}], "energy_above_that_mixture_meV_per_atom": 81}, "notes_on_the_results": {"notes": ["No lower state came from starting with parallel spins."]}, "run_times": {"relaxation_and_ground_state": ["The learned potential PET-MAD, first guess at the structure, which DFT may not use (11 atoms): 16 s on 4 vCPUs (AMD EPYC).", "r²SCAN single point, 5 runs (11 atoms): from 20 s (243 k-points, light settings) to 52 s (648 k-points) on 4 vCPUs (Intel Xeon), summing to 2.8 min.", "r²SCAN relaxation, 2 runs (11 atoms): 26 s (648 k-points, 6 steps) and 29 s (243 k-points, 10 steps) on 16 vCPUs (Intel Xeon).", "r²SCAN single point with band energies (11 atoms, 320 k-points, bands at 249 k-points): 21 s on 16 vCPUs (Intel Xeon).", "Together these used 33 vCPU-minutes."]}}